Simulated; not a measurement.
{"formula": "MgGa2SiN4", "space_group": "I-42m", "property": "point defect", "of": {"defect": "Li on Mg's site"}, "method": {"name": "DD-RSH-CAM supercell at one k-point, with the atoms held where r²SCAN left them after a search in PBEsol, and corrected for its size", "program": "VASP 6.6.1, with our DFT code for the band gap and the permittivities, and pydefect 0.10.1 for the correction", "known_error": "Four deep acceptors' levels were 0.4 to 1.2 eV deeper than measured."}, "notes": ["Charges from +1 to −1 were calculated, in a supercell of 80 atoms whose images lie 9.6 Å apart. There, at one mean-value k-point, away from Γ, VASP relaxed eight defect structures with PBEsol, and then, with r²SCAN, the best at each charge that the defect held. A relaxation stops, often at its first step in the second functional, once it is predicted to gain under 4 meV more in the first or 8 meV in the second, and that gain is counted. One that runs out of steps may have up to 50 meV left. The size correction (after Kumagai and Oba) uses a static permittivity of 8.8 to 9.5 by axis.", "Only the nearest neighbours are listed, so longer bonds may be left out.", "The remaining notes are on the crystal's structure and ground state.", "The gap in r²SCAN is typically 20 to 30% too narrow, by our tests."], "values": {"host_band_gap_eV": 4.83, "stable_charges": [0, -1], "further_charges_may_be_stable": true, "transition_levels": [{"charges": "0/-1", "above_valence_band_eV": 1.43, "below_conduction_band_eV": 3.4}]}, "structure": {"cell": {"a": 4.538, "c": 8.505}, "sites": [["Mg", "2a", 0, 0, 0], ["Ga", "4d", 0, 0.5, 0.25], ["Si", "2b", 0, 0, 0.5], ["N", "8i", 0.2211, 0.2211, 0.3793]], "relaxed_in": "r²SCAN", "starting_structure": "a calculated one from the Alexandria database"}, "ground_state": {"method": "r²SCAN", "program": "our DFT code", "energy_above_hull_meV_per_atom": 29, "magnetic_order": "none"}, "notes_on_the_results": {"notes": ["VASP then ran DD-RSH-CAM on two of the defect's structures and on the perfect cell, with the atoms held. Those are the states that were stable in r²SCAN or might become so, and the hybrid hasn't tested any other charge. The valence-band top is the perfect cell's highest level, moved by r²SCAN's step from its k-point to the true top, and the gap of 4.8 eV is DD-RSH-CAM's by our DFT code. DD-RSH-CAM's share of exact exchange falls from 100% at short range to 21% at long range, which is the inverse of the crystal's electronic permittivity, and is half way between at 0.3 Å.", "As the Fermi level rises through the gap, the defect's charge goes from 0 to −1. (0/−1) lies 1.43 eV above the valence-band top and 3.40 eV below the conduction-band bottom. No positive state was found to be stable in the gap (but no starting structure put a second hole into the first one's distortion).", "Counting from the valence-band top, the study from r²SCAN's energies, in HSE06's gap of 4.2 eV, has (0/−1) at 1.04 eV. That puts (0/−1) 3.15 eV below HSE06's conduction-band bottom. That study's energy at a charge of 0 isn't plain r²SCAN's, whose self-interaction tends to spread a carrier. The trapped hole's energy is taken from its orbital, as calculated in the same structure without that carrier.", "At a charge of −1, it has 4 N at 2.04 to 2.07 Å, where Mg had 4 N at 2.06 Å. At a charge of 0, with one unpaired electron and 68% of the atoms' spin on one N, it has 4 N at 1.98 to 2.39 Å, where Mg had 4 N at 2.06 Å.", "With self-interaction taken out, the study in r²SCAN traps a hole 1.04 eV from the valence-band top, at a charge of 0. Methods can differ by half an eV or more on such a carrier, even on one structure."]}, "run_times": {"this_property": ["Our DFT code, r²SCAN DFPT permittivity and Born charges with their ground state (8 atoms, 5×5×5 k-mesh, further k-points of its own for the field's response): 12 s on 4 vCPUs (AMD EPYC).", "Our DFT code, RPA@r²SCAN dielectric matrix at one q-point with its ground state (8 atoms, 9 k-points, 786 empty bands, 150 eV screening cutoff): 14 s on 4 vCPUs (AMD EPYC).", "Our DFT code, DD-RSH-CAM single point (8 atoms, 75 k-points): 11 s on 16 vCPUs (Intel Xeon).", "Our DFT code, DD-RSH-CAM's screened stand-in single point with band energies (8 atoms, 75 k-points, bands at 3 k-points): 48 s on 16 vCPUs (Intel Xeon).", "Our DFT code, r²SCAN single point (8 atoms, 5×5×5 k-mesh): 7 s on 4 vCPUs (AMD EPYC).", "Our DFT code, HSE06 single point with band energies (8 atoms, 75 k-points, bands at 3 k-points): 24 s on 16 vCPUs (AMD EPYC).", "Our DFT code, r²SCAN single point with band energies (8 atoms, 245 k-points, bands at 4 k-points): 8 s on 4 vCPUs (AMD EPYC).", "Our DFT code, r²SCAN DFPT Γ-point phonons, permittivity and Born charges with their ground state (8 atoms, 5×5×5 k-mesh, further k-points of its own for the field's response): 4 s on one H100 GPU.", "pydefect, finite-size charge corrections, 13 runs: 2 to 4 s each on 4 vCPUs, summing to 33 s.", "Its runs, timed or not, include those on the perfect crystal, and the semilocal search for the defect's structures."]}}